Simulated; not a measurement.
{"conductor": "NiAl (CsCl type)", "boundary": "Σ3 (111)[1-10] symmetric tilt boundary", "disorientation_deg": 60.0, "guest": "S in place of Al", "series": ["The resistance that guests add to the Σ3 (111)[1-10] symmetric tilt boundary of NiAl (CsCl type)", "The resistance that S adds to conductors' grain boundaries"], "method": "Landauer transmission at zero bias between two semi-infinite perfect crystals, from plane-wave PAW DFT in our DFT code, in r²SCAN, PBEsol and LAK (the meta-GGA of Lebeda, Aschebrock and Kümmel), all on one structure. The junction's potential comes from a slab of 61 atoms, with about 15 Å or more of each crystal, k-points that span 38 Å or more, a Gaussian smearing of 0.1 eV and no search for lower electronic states. Each crystal's potential comes from a bulk run of its own. The plane waves fade out smoothly around 480 eV in r²SCAN, 360 eV in PBEsol and 570 eV in LAK. The conductance per area, G, is averaged over the electrons' energies at 300 K, with the atoms at rest, and is summed over 1,001 inequivalent k-points in r²SCAN, which the program refined. With G₁ and G₂ the perfect crystals' ballistic conductances, the specific resistance is 1/G − (1/G₁ + 1/G₂)/2, a formula that takes the arriving electrons' directions to be randomised. 1 fΩ m² is 10⁻¹⁵ Ω m². Those sizes and methods are of the cell with 7.04 guests per nm². The clean boundary has the same cutoffs, in its own repeat.", "structure_found_by": "The clean boundary is flat, ordered and at 0 K. 665 trials on interatomic potentials, ranked by the learned potential PET-MAD, proposed its forms, at the crystal's own composition. r²SCAN relaxed the best in a periodic bicrystal, whose boundaries are about 14 Å apart, and this is the lowest that ended soundly, or the simplest that ties with it. It was then set between two perfect crystals at r²SCAN's lattice, which were held at the offset of that bicrystal's grains, and r²SCAN relaxed the 21 Å between them again, in a slab with about 7 Å or more of each. At 1.76 guests per nm², a learned potential proposed the guest's sites, r²SCAN relaxed 3 of them, and the lowest sound one was taken. Each denser cell starts from that site in a smaller repeat, with no new search, so it needn't be the lowest form at its coverage, and whether it would form wasn't calculated. Every cell was relaxed as a bicrystal with guests at one of its two boundaries, whose grains could part and slide, and then between perfect crystals as the clean one was. The guests are an ordered array, and not a random one. The dilute guest had no moment over 0.1 μB, so no cell has spin.", "tests": "On 15 ordered grain boundaries in 11 conductors, 25 Å of each crystal in the slab changed the resistance by at most 0.5%. Relaxing a region about 10 Å thicker around each of those boundaries changed its resistance by at most 2%. As a second code, SIESTA with TBtrans repeated 200 of our smaller ordered boundaries in PBEsol, on the same structures and by the same formula. Of those, 95 had a guest, and 183 were drawn at random. It gave no result on 2 more. Our DFT code's whole resistance differed from SIESTA's by a median 1.3%, and by at most 20%. In seven null tests, in which the guest was the host's own atom in a shaken supercell, the resistance came within 1.5% of the clean boundary's, and our margin for a real change is twice that. Without the refined run, what the guests add in the main method moved by a median 0.2% of the clean boundary's resistance, and by at most 3%, in 51 cells of 19 cases. A null test at copper's coherent twin was then 3.6% off, so without that run the margin is 7% at a boundary that reflects under a tenth.", "lab_check": "We found no usable measurement of what a known amount of an impurity adds to a boundary's resistance. On elemental metals' clean boundaries this method missed its lab check, as in earlier studies, since real polycrystals resisted up to several times as much.", "the_dilute_site": {"about": "In r²SCAN, PBEsol and RPBE, on r²SCAN's structures, scaled to each method's lattice, at a fixed length and at 0 K. A negative energy favours the boundary over the guest's lowest such site in the bulk. In 20 tests, twice the area moved such an energy by about 0.04 eV on average (3 to 6% of the mean size), and by 0.2 eV at most. The lab check above isn't of these energies.", "sort": "in place of Al", "distance_from_the_boundary's_plane_A": 1.95, "segregation_energy_eV": {"r²SCAN": -0.96, "PBEsol": -0.8, "RPBE": -0.71}}, "by_coverage": [{"guests_per_nm2": 1.76, "guests'_spacing_along_their_rows_and_between_those_A": [8.1, 7.0], "doubts": ["Some of these results are doubtful; see the notes after them."], "results": {"r²SCAN": {"specific_resistance_fOhm_m2": 0.895, "conductance_per_fOhm_m2": 0.5492, "perfect_crystal's_ballistic_conductance_per_fOhm_m2": 1.08, "percent_of_channels_reflected": 49.2, "program's_estimate_of_the_k_sum's_error_in_the_conductance_percent": 0.8}, "PBEsol": {"specific_resistance_fOhm_m2": 0.87, "conductance_per_fOhm_m2": 0.5579, "perfect_crystal's_ballistic_conductance_per_fOhm_m2": 1.08, "percent_of_channels_reflected": 48.5, "program's_estimate_of_the_k_sum's_error_in_the_conductance_percent": 0.7}, "LAK": {"specific_resistance_fOhm_m2": 0.913, "conductance_per_fOhm_m2": 0.5433, "perfect_crystal's_ballistic_conductance_per_fOhm_m2": 1.08, "percent_of_channels_reflected": 49.6, "program's_estimate_of_the_k_sum's_error_in_the_conductance_percent": 0.6}}, "clean_boundary's_specific_resistance_fOhm_m2": {"r²SCAN": 0.7, "PBEsol": 0.679, "LAK": 0.718}, "added_resistance_fOhm_m2": {"r²SCAN": 0.196, "PBEsol": 0.191, "LAK": 0.196}, "added_as_percent_of_the_clean": {"r²SCAN": 28, "PBEsol": 28, "LAK": 27}, "agreement": "All 3 methods with a value have it raise the resistance, by 27% to 28%.", "in_r²SCAN": {"guest's_neighbours_within_1.25_times_its_shortest_bonds_A": {"Ni": [2.2, 2.35, 2.35, 2.35, 2.4, 2.4, 2.4]}, "widening_over_the_clean_boundary_A": 0.02, "grains'_slide_from_the_start_A": 0.0, "largest_change_in_a_distance_under_3.5_A_from_the_start_A": 0.01, "guest's_Bader_charge_e": -0.76}, "notes_on_the_results": {"doubts": ["In r²SCAN and PBEsol and LAK this cell or the clean one lacks the second, refined self-consistent run, so their difference is less sure."]}}, {"guests_per_nm2": 3.52, "guests'_spacing_along_their_rows_and_between_those_A": [4.0, 7.0], "doubts": ["Some of these results are doubtful; see the notes after them."], "results": {"r²SCAN": {"specific_resistance_fOhm_m2": 1.15, "conductance_per_fOhm_m2": 0.4816, "perfect_crystal's_ballistic_conductance_per_fOhm_m2": 1.08, "percent_of_channels_reflected": 55.4, "program's_estimate_of_the_k_sum's_error_in_the_conductance_percent": 0.8}, "PBEsol": {"specific_resistance_fOhm_m2": 1.12, "conductance_per_fOhm_m2": 0.4904, "perfect_crystal's_ballistic_conductance_per_fOhm_m2": 1.08, "percent_of_channels_reflected": 54.8, "program's_estimate_of_the_k_sum's_error_in_the_conductance_percent": 0.8}, "LAK": {"specific_resistance_fOhm_m2": 1.18, "conductance_per_fOhm_m2": 0.4741, "perfect_crystal's_ballistic_conductance_per_fOhm_m2": 1.08, "percent_of_channels_reflected": 56.0, "program's_estimate_of_the_k_sum's_error_in_the_conductance_percent": 0.8}}, "clean_boundary's_specific_resistance_fOhm_m2": {"r²SCAN": 0.7, "PBEsol": 0.679, "LAK": 0.718}, "added_resistance_fOhm_m2": {"r²SCAN": 0.452, "PBEsol": 0.438, "LAK": 0.464}, "added_as_percent_of_the_clean": {"r²SCAN": 65, "PBEsol": 64, "LAK": 65}, "agreement": "All 3 methods with a value have it raise the resistance, by 64% to 65%.", "in_r²SCAN": {"guest's_neighbours_within_1.25_times_its_shortest_bonds_A": {"Ni": [2.22, 2.24, 2.24, 2.32, 2.37, 2.55], "Al": [2.71, 2.77]}, "widening_over_the_clean_boundary_A": 0.06, "grains'_slide_from_the_start_A": 0.04, "largest_change_in_a_distance_under_3.5_A_from_the_start_A": 0.49, "guest's_Bader_charge_e": -0.82}, "notes_on_the_results": {"doubts": ["In r²SCAN and PBEsol and LAK this cell or the clean one lacks the second, refined self-consistent run, so their difference is less sure."]}}, {"guests_per_nm2": 7.04, "guests'_spacing_along_their_rows_and_between_those_A": [4.0, 3.5], "doubts": ["Some of these results are doubtful; see the notes after them."], "results": {"r²SCAN": {"specific_resistance_fOhm_m2": 1.77, "conductance_per_fOhm_m2": 0.3705, "perfect_crystal's_ballistic_conductance_per_fOhm_m2": 1.08, "percent_of_channels_reflected": 65.7, "program's_estimate_of_the_k_sum's_error_in_the_conductance_percent": 0.8}, "PBEsol": {"specific_resistance_fOhm_m2": 1.6, "conductance_per_fOhm_m2": 0.3959, "perfect_crystal's_ballistic_conductance_per_fOhm_m2": 1.08, "percent_of_channels_reflected": 63.4, "program's_estimate_of_the_k_sum's_error_in_the_conductance_percent": 0.7}, "LAK": {"specific_resistance_fOhm_m2": 1.93, "conductance_per_fOhm_m2": 0.3494, "perfect_crystal's_ballistic_conductance_per_fOhm_m2": 1.08, "percent_of_channels_reflected": 67.6, "program's_estimate_of_the_k_sum's_error_in_the_conductance_percent": 0.8}}, "clean_boundary's_specific_resistance_fOhm_m2": {"r²SCAN": 0.7, "PBEsol": 0.679, "LAK": 0.718}, "added_resistance_fOhm_m2": {"r²SCAN": 1.07, "PBEsol": 0.922, "LAK": 1.22}, "added_as_percent_of_the_clean": {"r²SCAN": 153, "PBEsol": 136, "LAK": 169}, "agreement": "All 3 methods with a value have it raise the resistance, by 136% to 169%.", "in_r²SCAN": {"guest's_neighbours_within_1.25_times_its_shortest_bonds_A": {"Ni": [2.14, 2.14, 2.3, 2.34], "Al": [2.41, 2.52]}, "widening_over_the_clean_boundary_A": 0.45, "grains'_slide_from_the_start_A": 1.02, "largest_change_in_a_distance_under_3.5_A_from_the_start_A": 1.16, "guest's_Bader_charge_e": -1.14}, "notes_on_the_results": {"doubts": ["From its start at the searched site the grains slid by 1.0 Å, and neighbours' distances changed by up to 1.2 Å. So the boundary has changed its form, and the added resistance includes that.", "In r²SCAN and PBEsol and LAK this cell or the clean one lacks the second, refined self-consistent run, so their difference is less sure."]}}], "the_boundary": {"about": "In r²SCAN, for the clean boundary in the periodic bicrystal. A bond joins unlike atoms within 3.1 Å. An atom is disturbed if its neighbours lie, as a root mean square, over a tenth of the shortest bond from their places in either grain.", "lattice_constants_A": [2.864, 2.864, 2.864], "energy_J_m2": 0.834, "excess_volume_A3_per_A2": 0.34, "repeat's_area_A2": 14.2, "the_boundary's_plane_is": "a mirror", "disturbed_atoms_per_nm2": 35.2, "net_bonds_missing_per_nm2": 14.1, "shortest_distances_A": {"bicrystal": {"Al–Al": 2.83, "Al–Ni": 2.34, "Ni–Ni": 2.36}, "bulk": {"Al–Al": 2.86, "Al–Ni": 2.48, "Ni–Ni": 2.86}}}, "structure_at_7.04_guests_per_nm2": {"guest's_place_among_the_atoms_between_counted_from_0": 10, "repeat_in_the_plane_A": [[4.05, 0.0, 0.0], [2.025, 3.5074, 0.0]], "lower_crystal": {"fills_the_heights_below_A": 3.043, "vectors_A": [[-2.025, 3.5074, 0.0], [-4.05, 0.0, 0.0], [-2.025, 1.1691, 1.6534]], "atoms_A": [["Ni", 3.109, 1.747, 4.283], ["Al", 3.109, 1.747, 6.763]]}, "atoms_between_A": [["Al", 5.134, 2.911, 3.45], ["Ni", 3.108, 1.736, 4.288], ["Al", 1.085, 0.572, 5.104], ["Ni", 5.136, 2.91, 5.93], ["Al", 3.109, 1.745, 6.773], ["Ni", 1.086, 0.587, 7.563], ["Al", 5.125, 2.904, 8.424], ["Ni", 3.11, 1.745, 9.24], ["Al", 1.056, 0.544, 10.014], ["Ni", 5.182, 2.908, 10.877], ["S", 2.247, 1.192, 12.008], ["Ni", 4.269, 1.111, 12.689], ["Al", 4.186, 3.269, 14.086], ["Ni", 4.186, 0.938, 15.111], ["Al", 2.161, 2.12, 15.781], ["Ni", 4.187, 3.296, 16.585], ["Al", 4.184, 0.962, 17.498], ["Ni", 2.154, 2.137, 18.285], ["Al", 4.182, 3.301, 19.113], ["Ni", 4.182, 0.961, 19.965], ["Al", 2.158, 2.128, 20.769], ["Ni", 4.185, 3.294, 21.607], ["Al", 4.183, 0.956, 22.431], ["Ni", 2.157, 2.125, 23.251], ["Al", 4.182, 3.293, 24.084]], "upper_crystal": {"fills_the_heights_above_A": 24.494, "vectors_A": [[2.025, -3.5074, 0.0], [4.05, 0.0, 0.0], [2.025, -1.1691, 1.6534]], "atoms_A": [["Ni", 2.157, 2.122, 18.294], ["Al", 2.157, 2.122, 20.774]]}}, "run_times": ["r²SCAN relaxation between two leads, in our DFT code, 2 runs (41 atoms): 14 to 84 s each on 16 vCPUs (AMD EPYC, Intel Xeon).", "r²SCAN relaxation of a bicrystal and its third vector, in our DFT code (128 atoms): 14 s on one H100.", "r²SCAN relaxation of a bicrystal and its third vector, in our DFT code (128 atoms): 12 s on 32 vCPUs (AMD EPYC).", "r²SCAN relaxation between two leads, in our DFT code, 2 runs (82 to 164 atoms): 127 to 329 s each on 32 vCPUs (AMD EPYC 9755).", "r²SCAN transmission in our DFT code, 2 runs (122 to 244 atoms): 1,350 to 8,481 s each on 32 vCPUs (AMD EPYC 9755, Intel Xeon).", "PBEsol transmission in our DFT code, 2 runs (122 to 244 atoms): 844 to 7,031 s each on 32 vCPUs (Intel Xeon).", "LAK transmission in our DFT code, 2 runs (122 to 244 atoms): 2,658 to 7,391 s each on 32 vCPUs (AMD EPYC 9755, Intel Xeon).", "r²SCAN transmission in our DFT code, 2 runs (61 atoms): 159 to 1,333 s each on 16 vCPUs (Intel Xeon, Intel Xeon 6975P-C).", "PBEsol transmission in our DFT code, 2 runs (61 atoms): 201 to 1,262 s each on 16 vCPUs (Intel Xeon).", "LAK transmission in our DFT code, 2 runs (61 atoms): 148 to 569 s each on 16 vCPUs (AMD EPYC, AMD EPYC 9R45).", "r²SCAN relaxation of a bicrystal and its third vector, in our DFT code, 4 runs (32 to 64 atoms): 16 to 287 s each on 16 vCPUs (AMD EPYC 9755, Intel Xeon, Intel Xeon 6975P-C)."]}